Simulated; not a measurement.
{"film": "amorphous In–Ga–Zn oxide (In:Ga:Zn = 1:2:1)", "defect": "an oxygen vacancy", "method": "Plane-wave PAW DFT in VASP 6.6.1, with the potentials In_d, Ga_d_GW, Zn, O and H, at 450 eV, in a periodic amorphous cell of about 72 metal atoms, made self-consistent at the one k-point (¼, ¼, ¼). Each run begins with a rough one in PBEsol, which in a charged cell gives a BRMIX warning, as it starts from neutral atoms. Every run is a single point at a structure that r²SCAN relaxed in our DFT code, in a cell that a learned potential had quenched. A defect's structure is a minimum from a search about one site. It needn't be the lowest there, nor its charge the stable one. The cell has one defect for about 100 O, and a uniform background cancels any charge. Its O are matched to the perfect film's by the least movement, which also names any vacant site, and a distance from the defect is from the nearest of that site and its H. r²SCAN and LAK are meta-GGAs, and HSE06 is a screened hybrid. A quadrupole coupling, as NMR sees it, is C_Q = eQV_zz/h, where V_zz is the largest principal value in size of the electric field gradient at the nucleus, with the atoms at rest and no spin. η is that tensor's asymmetry, from 0 to 1, and near 1 the sign of C_Q means little. Q is 2.85783 for ²H, −25.58 for ¹⁷O, 772 for ¹¹⁵In, 107 for ⁷¹Ga and 122 for ⁶⁷Zn, in mb (Pyykkö, Mol. Phys. 116, 1328, 2018), the last good to 8%. The cores are frozen, so their polarisation is left out. The atoms described are any H, any hydroxyl's O, the nearest metal to any H on metal and, where electrons are trapped, the nearby metal or pair of metals whose spheres gain most s electrons in r²SCAN. Beside an H, those must also match the metals that hold the electrons in our DFT code. If that leaves no O or no metal, the most changed one is added, which is that within 4 Å whose 1s level the defect moves most, up or down. In, Ga and Zn count as bonded to O within 2.65, 2.35 and 2.5 Å, and to H within 2.45, 2.2 and 2.25, and H to O within 1.3.", "film's_making": "The film is modelled by 8 cubic, periodic and stoichiometric cells of 171 atoms, with no surface and no hydrogen of their own. A learned potential cooled each from a melt, at 10 K/ps from 1,900 to 700 K, at no pressure. r²SCAN relaxed the cells to zero pressure, though a cube keeps a shear stress of about 1 GPa, and aged them: it put a vacancy (neutral, and +2) or a proton at each O, or a hydride beside each metal atom, relaxed, undid that and relaxed again, and kept any form that was over 0.04 eV lower with no O–O or metal–metal bond. A wider search can still find lower ones. A sputtered or ALD film isn't made so, and its structure may differ.", "known_errors": "Against PySCF's r²SCAN with all electrons in 11 small molecules, the gradients at In, Ga and Zn were on average 10 to 12% too small with the usual potentials, and 2 to 4% with semicore ones, which free the next s and p shells. With either they were about 4% too small at O, and 3% too large at H. In four cells of amorphous InGaZnO₄, semicore potentials raised In's by 10%, Ga's by 9% and Zn's by 4%. No value here is corrected for that. In five defects' cells with the usual potentials, a cutoff of 600 eV or four k-points moved an element's in r²SCAN by under 1% on average. No larger cell was tried, and no second code has repeated a film.", "lab_check": "Against seven measured couplings of Zn, Ga and O in crystalline oxides and hydroxides, r²SCAN's median miss was 20%, which misses our bar of 15%, LAK's 20% and HSE06's 18%. r²SCAN's were 20 to 26% too small at three Ga, 43% at the one Zn, and up to 17% too large at three O. With semicore potentials, which we tried afterwards, its median miss was 18%. We found none at In or H, or in a film.", "series": "Quadrupole couplings: oxygen vacancies in amorphous In–Ga–Zn oxide (In:Ga:Zn = 1:2:1)", "cell": {"name": "cell 6, site 119", "atoms_with_no_defect": "In18 Ga36 Zn18 O99", "side_Å": 13.02, "film's_density_g/cm³": 5.66}, "charge": "0", "metals_about_the_vacant_site_in_the_perfect_film": "InGa2", "atoms_within_4_Å_of_the_defect_or_described_below,_by_their_numbers_in_this_cell,_xyz_in_Å": "the vacant site: 0.00 0.00 0.00; Ga 25: 1.32 -0.70 -0.27; Ga 53: -0.82 -1.42 0.74; O 87: 2.31 0.92 -0.49; O 140: -2.08 1.47 0.55; O 134: -1.07 -0.58 2.46; O 95: -2.49 -1.46 -0.05; In 9: -1.02 2.57 -0.84; In 4: -0.92 1.58 2.30; O 83: 0.03 -1.02 -2.79; O 104: 2.67 -1.35 0.99; O 130: 0.34 2.97 1.02; O 129: 1.98 -1.98 -1.52; Zn 64: -3.16 0.28 -0.65; O 75: -2.13 1.37 -2.14; O 169: -0.06 -3.06 1.31; Ga 49: 2.23 2.13 -1.89; Zn 55: 1.62 -2.54 2.20; O 99: 0.70 3.17 -1.86; Zn 57: 3.67 0.39 0.92; Ga 39: -0.12 -2.85 -2.57; In 14: -1.64 -0.10 -3.49", "nuclei": [{"nucleus": "¹⁷O of atom 129", "is": "the most changed O within 4 Å", "neighbours_(and_how_many_O_each_metal_has)": "Ga at 1.91 Å (3 O), In at 2.09 Å (6 O), In at 2.10 Å (6 O)", "from_the_defect_Å": 3.18, "in_the_perfect_film": "Ga at 1.85 Å (4 O), In at 2.10 Å (6 O), In at 2.11 Å (6 O)", "moved_from_there_Å": 0.07, "in_the_perfect_film_in_r²SCAN": {"C_Q_MHz": 3.65, "η": 0.2}, "C_Q_MHz": {"r²SCAN": 3.38, "LAK": 3.2, "HSE06": 3.5}, "η": {"r²SCAN": 0.1, "LAK": 0.12, "HSE06": 0.11}}, {"nucleus": "⁷¹Ga of atom 25", "is": "a metal with a share of the trapped electrons", "neighbours": "O at 1.91, 1.91 and 1.95 Å; nearest metal Ga at 2.48 Å", "from_the_defect_Å": 1.52, "in_the_perfect_film": "O at 1.81, 1.85, 1.86 and 1.88 Å; nearest metal Zn at 2.75 Å", "moved_from_there_Å": 0.42, "s_electrons_gained_in_r²SCAN": 0.09, "in_the_perfect_film_in_r²SCAN": {"C_Q_MHz": -16.8, "η": 0.98}, "C_Q_MHz": {"r²SCAN": -24.2, "LAK": -25.6, "HSE06": -25.3}, "η": {"r²SCAN": 0.59, "LAK": 0.58, "HSE06": 0.59}}, {"nucleus": "⁷¹Ga of atom 53", "is": "a metal with a share of the trapped electrons", "neighbours": "O at 1.85, 1.90 and 1.93 Å; nearest metal Ga at 2.48 Å", "from_the_defect_Å": 1.8, "in_the_perfect_film": "O at 1.82, 1.85, 1.88 and 1.89 Å; nearest metal Ga at 3.07 Å", "moved_from_there_Å": 0.23, "s_electrons_gained_in_r²SCAN": 0.07, "in_the_perfect_film_in_r²SCAN": {"C_Q_MHz": -15.0, "η": 0.5}, "C_Q_MHz": {"r²SCAN": -16.1, "LAK": -16.7, "HSE06": -17.0}, "η": {"r²SCAN": 0.73, "LAK": 0.76, "HSE06": 0.76}}], "other_atoms_within_4_Å": {"columns": "the atom (and its neighbours), its distance from the defect in Å, C_Q in MHz in the perfect film in r²SCAN, the same here in r²SCAN, LAK and HSE06, and η here in r²SCAN", "rows": ["O 87 (Ga2Zn) 2.53 5.29 5.40 5.06 5.59 0.59", "O 140 (In2Zn2) 2.60 -2.17 2.62 2.44 2.78 0.23", "O 134 (In2Ga2) 2.75 -2.75 -2.56 -2.40 -2.63 0.80", "O 95 (GaZn2) 2.89 4.50 5.08 4.80 5.21 0.63", "In 9 (5 O, was 6 O) 2.89 382 336 333 352 0.81", "In 4 (6 O) 2.94 208 204 203 214 0.78", "O 83 (In2Ga) 2.97 5.17 4.37 4.13 4.56 0.45", "O 104 (InGaZn2) 3.15 -1.90 -2.26 -2.08 -2.24 0.71", "O 130 (In3Ga) 3.16 3.05 3.19 3.02 3.25 0.88", "Zn 64 (4 O, was 5 O) 3.24 9.7 17.0 17.3 17.3 0.62", "O 75 (In2Zn2) 3.32 1.65 -2.13 -1.88 -2.37 0.24", "O 169 (InGaZn) 3.33 5.37 5.13 4.73 5.39 0.63", "Ga 49 (4 O) 3.61 14.1 16.3 16.2 16.8 0.60", "Zn 55 (4 O) 3.73 26.0 25.5 26.0 25.7 0.19", "O 99 (InGaZn) 3.74 4.84 4.85 4.46 5.04 0.39", "Zn 57 (4 O) 3.81 -15.7 -15.5 -15.8 -16.2 0.87", "Ga 39 (4 O) 3.84 33.0 30.4 30.5 31.6 0.60", "In 14 (4 O) 3.86 -180 193 190 205 0.72"]}, "run_times": ["r²SCAN ground state, with core levels and field gradients, in VASP, 2 runs (170 to 171 atoms): 672 to 1,251 s each on 16 vCPUs (AMD EPYC).", "LAK ground state, with core levels and field gradients, in VASP (170 atoms): 963 s on 16 vCPUs (AMD EPYC).", "HSE06 ground state, with core levels and field gradients, in VASP (170 atoms): 3,299 s on 16 vCPUs (AMD EPYC)."]}